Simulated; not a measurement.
{"formula": "YAu2Zn2Ga2", "space_group": "R-3m", "property": "Mössbauer parameters", "of": {"nucleus": "197Au"}, "method": {"name": "r²SCAN", "program": "dft", "known_error": "Those of linear gold(I) were 11 to 38% too small, and those of square-planar gold(III) up to 1.9 mm/s off, most of all where the measured one is near zero."}, "notes": ["Spin–orbit coupling is left out, which can move the gradients at and beside Au. In our tests it moved some heavy elements' by next to nothing, and Bi's in Bi₂Se₃ by over half.", "The line was fitted to shifts from −1.47 to +2.45 mm/s, so one outside that range may be further off."], "values": {"sites": {"Au": {"isomer_shift_mm_per_s": null, "quadrupole_splitting_mm_per_s": 1.99, "Vzz_1e21_V_per_m2": 18.7, "asymmetry": 0, "Vzz_axis": "along c"}}}, "structure": {"cell": {"a": 4.341, "c": 23.402}, "sites": [["Y", "3a", 0, 0, 0], ["Au", "6c", 0, 0, 0.4271], ["Zn", "6c", 0, 0, 0.1409], ["Ga", "6c", 0, 0, 0.2576]], "relaxed_in": "r²SCAN", "starting_structure": "a calculated one from the Alexandria database"}, "ground_state": {"method": "r²SCAN", "program": "dft", "energy_above_hull_meV_per_atom": 84, "magnetic_order": "none"}, "notes_on_the_results": {"notes": ["The parameters are for atoms at rest. Velocities are for the γ ray of 77.3 keV. The splitting has the sign of eQVzz, for the ground level's tabulated quadrupole moment Q of +547 mb (Stone, IAEA, INDC(NDS)-0833, 2021).", "At Au the isomer shift comes out as +3.48 mm/s.", "By Löwdin's projections in the DFT code, Au's d orbitals hold 9.64 electrons, and dxy + dx²−y² − (dxz + dyz)/2 − dz² is −0.09, with z along the axis of Vzz. These counts move charge from anions to cations, so they compare only between sites with like neighbours, and to about 0.03 electron. A positive imbalance makes Vzz more positive, but uneven p orbitals, which aren't counted, often outweigh it.", "The isomer shift is against a source in Pt, from the density at the nucleus by a straight line that is fitted to the measured shifts of 12 sites. It misses those by nearly a fifth of their range, so the shift isn't given as a value."]}, "run_times": {"this_property": ["r²SCAN single point with electric field gradients (7 atoms, 3,200 k-points): 36 s on 4 vCPUs (Intel Xeon).", "r²SCAN single point with electric field gradients on a coarser k-mesh as a check (7 atoms, 1,728 k-points): 28 s on 4 vCPUs (Intel Xeon).", "r²SCAN single point (7 atoms, 864 k-points): 19 s on 4 vCPUs (AMD EPYC).", "Together these used 5.5 vCPU-minutes."]}}